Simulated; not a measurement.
{"formula": "Na2YInBr6", "space_group": "R3", "property": "electric field gradients and quadrupole couplings", "method": {"name": "r²SCAN+rVV10", "program": "dft", "known_error": "In our tests on 74 crystals, 83 quadrupole couplings of various elements lay typically 10% from the measured ones, and within 25% four times in five, though small ones can be far off."}, "notes": ["The gradients are for atoms at rest. Vzz is the tensor's principal value of largest size. A coupling is the size of eQVzz/h, for the isotope's tabulated quadrupole moment Q (Stone, IAEA, INDC(NDS)-0833, 2021). A site's number counts its element's sites in the structure's order.", "Spin–orbit coupling is left out, which can move the gradients at and beside In. In our tests it moved some heavy elements' by next to nothing, and Bi's in Bi₂Se₃ by over half.", "The remaining notes are on the crystal's structure and ground state.", "The gap of a halide in r²SCAN+rVV10 is typically 25 to 35% too narrow, by our tests."], "structure": {"cell": {"a": 7.413, "c": 20.262}, "sites": [["Na", "3a", 0, 0, 0], ["Na", "3a", 0, 0, 0.4826], ["Y", "3a", 0, 0, 0.6745], ["In", "3a", 0, 0, 0.1949], ["Br", "9b", 0.006, 0.3237, 0.7468], ["Br", "9b", 0.0177, 0.6154, 0.2529]], "relaxed_in": "r²SCAN+rVV10", "starting_structure": "a calculated one from the Alexandria database"}, "values": {"sites": {"Na1": {"Vzz_1e21_V_per_m2": 0.089, "asymmetry": 0.0, "isotope": "23Na", "quadrupole_coupling_size_MHz": 0.225, "highest_NQR_line_MHz": 0.112}, "Na2": {"Vzz_1e21_V_per_m2": -0.009, "asymmetry": 0.0, "isotope": "23Na", "quadrupole_coupling_size_MHz": 0.023, "highest_NQR_line_MHz": 0.011}, "Y": {"Vzz_1e21_V_per_m2": -0.197, "asymmetry": 0.0}, "In": {"Vzz_1e21_V_per_m2": 2.15, "asymmetry": 0.0, "isotope": "115In", "quadrupole_coupling_size_MHz": 40.1, "highest_NQR_line_MHz": 6.69}, "Br1": {"Vzz_1e21_V_per_m2": 9.21, "asymmetry": 0.67, "Vzz_axis": "towards a neighbouring Y", "isotope": "79Br", "quadrupole_coupling_size_MHz": 68.7, "highest_NQR_line_MHz": 36.9}, "Br2": {"Vzz_1e21_V_per_m2": 7.48, "asymmetry": 0.42, "Vzz_axis": "at 18° to its shortest bond (to Y)", "isotope": "79Br", "quadrupole_coupling_size_MHz": 55.8, "highest_NQR_line_MHz": 28.7}}}, "ground_state": {"method": "r²SCAN+rVV10", "program": "dft", "energy_above_hull_meV_per_atom": 32, "magnetic_order": "none"}, "notes_on_the_results": {"notes": ["By Löwdin's projections, Br1's p orbital along the axis of Vzz holds 1.78 electrons, and the two across it 1.88 each on average; Br2's p orbital along the axis of Vzz holds 1.77 electrons, and the two across it 1.87 each on average. These counts move charge from anions to cations, so they compare only between sites with like neighbours, and to about 0.03 electron. In our tests an imbalance of under 0.2 electron followed the gradient poorly."]}, "run_times": {"this_property": ["r²SCAN+rVV10 single point with electric field gradients (10 atoms, 5×5×5 k-mesh): 50 s on 4 vCPUs (Intel Xeon).", "r²SCAN+rVV10 single point (10 atoms, 5×5×5 k-mesh): 38 s on 4 vCPUs (AMD EPYC).", "Together these used 5.9 vCPU-minutes."]}}